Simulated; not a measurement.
{"formula": "Au4In3Sn", "space_group": "I4/mmm", "property": "Mössbauer parameters", "of": {"nucleus": "119Sn"}, "method": {"name": "r²SCAN", "program": "dft", "known_error": "In our tests its isomer shifts missed 27 measured ones by 0.12 mm/s on average, and its splittings were typically a quarter off, and too large for tin(II)."}, "notes": ["The parameters are for atoms at rest. Velocities are for the γ ray of 23.87 keV.", "The isomer shift is against CaSnO₃ or SnO₂, from the density at the nucleus by a straight line that is fitted to the measured shifts of 27 sites. How well it ranks similar crystals hasn't been tested.", "Spin–orbit coupling is left out, which can move the gradients at and beside Au, In and Sn. In our tests it moved some heavy elements' by next to nothing, and Bi's in Bi₂Se₃ by over half."], "caution": "Some of these results are doubtful; see the notes after them.", "structure": {"cell": {"a": 5.697, "c": 11.321}, "sites": [["Au", "4c", 0, 0.5, 0], ["Au", "4e", 0, 0, 0.2499], ["In", "2a", 0, 0, 0], ["In", "4d", 0, 0.5, 0.25], ["Sn", "2b", 0, 0, 0.5]], "relaxed_in": "r²SCAN", "starting_structure": "a calculated one from the Alexandria database"}, "values": {"sites": {"Sn": {"isomer_shift_mm_per_s": 2.36, "quadrupole_splitting_mm_per_s": null}}}, "ground_state": {"method": "r²SCAN", "program": "dft", "energy_above_hull_meV_per_atom": 64, "magnetic_order": "none"}, "notes_on_the_results": {"notes": ["At Sn the quadrupole splitting comes out as 0.06 mm/s in size. That isn't given as a value, since a coarser mesh of k-points changes it by 0.05 mm/s.", "The remaining notes are on the crystal's structure and ground state.", "Another structure of this formula, one from the Materials Project in space group Pmm2, lies 42 meV per atom below the crystal."]}, "run_times": {"this_property": ["r²SCAN single point with electric field gradients (8 atoms, 2,000 k-points): 21 s on 16 vCPUs (Intel Xeon).", "r²SCAN single point with electric field gradients (8 atoms, 1,024 k-points): 38 s on 4 vCPUs (Intel Xeon).", "Together these used 8.1 vCPU-minutes."]}}